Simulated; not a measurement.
{"formula": "InAlO3", "space_group": "P6_3/mmc", "property": "point defect", "of": {"defect": "Al on In's site"}, "method": {"name": "r²SCAN supercell at one k-point, searched from several starting structures in PBEsol, corrected for its size, and set against HSE06's band edges", "program": "VASP 6.6.1, with our DFT code for the band edges and the permittivity, and pydefect 0.10.1 for the correction", "known_error": "This sort of defect wasn't checked systematically, but donors' levels deeper than 0.1 eV were 0.4 eV from measured ones on average, and anion vacancies' 0.6 eV; formation energies were 0.5 eV off for Schottky and Frenkel pairs, nearly all in halides, and a like calculation of neutral oxygen vacancies was 0.8 eV off."}, "notes": ["Charges from +2 to −2 were calculated, in a supercell of 90 atoms whose images lie 9.8 Å apart. There, at one mean-value k-point, away from Γ, VASP relaxed 15 defect structures with PBEsol, and then, with r²SCAN, the best at each charge that the defect held. A relaxation stops, often at its first step in the second functional, once it is predicted to gain under 4 meV more in the first or 8 meV in the second, and that gain is counted. One that runs out of steps may have up to 50 meV left. The size correction (after Kumagai and Oba) uses a static permittivity of 8.9 to 11.7 by axis.", "O₂ is taken as no richer than at 1000 K and 1 bar, and all else is at 0 K.", "An electron that might trap itself beside it wasn't sought. Only the nearest neighbours are listed, so longer bonds may be left out. HSE06 often makes so wide a gap too narrow, by a few tenths of an eV or, in the widest, by over 2 eV, so levels may lie further from one edge or both than is given, and one just inside the true gap may be missed. The edges' error also passes into the formation energies of charged states, and of those with a shallow or localised carrier.", "The remaining notes are on the crystal's structure and ground state.", "The gap in r²SCAN is typically 20 to 30% too narrow, by our tests."], "caution": "Some of these results are doubtful; see the notes after them.", "values": {"host_band_gap_eV": 4.05, "stable_charges": [0], "transition_levels": [], "formation_energy_with_fermi_level_at_valence_band_top_eV": {"0": 0.37}, "formation_energy_with_fermi_level_in_mid_gap_eV": 0.37, "growth_for_these_energies": {"favours_the_defect": "most", "chemical_potentials_from_elements_at_0_K_eV": {"Al": -3.64, "In": 0.0}, "in_equilibrium_with": ["the phases into which the crystal would decompose, in its place", "solid Al₂O₃ from the Materials Project", "solid In₂O₃ from the Materials Project"]}}, "structure": {"cell": {"a": 3.251, "c": 11.871}, "sites": [["In", "2a", 0, 0, 0], ["Al", "2c", "1/3", "2/3", 0.25], ["O", "2b", 0, 0, 0.25], ["O", "4f", "1/3", "2/3", 0.0917]], "relaxed_in": "r²SCAN", "starting_structure": "a calculated one from the Materials Project"}, "ground_state": {"method": "r²SCAN", "program": "our DFT code", "energy_above_hull_meV_per_atom": 32, "magnetic_order": "none"}, "notes_on_the_results": {"notes": ["Aligned by the mean electrostatic potential, HSE06's valence-band top lies 0.84 eV below r²SCAN's, and its conduction-band bottom 0.17 eV above r²SCAN's, whose gap is 3.05 eV with the supercell's settings. Unless it is said below, a deep level stays put while those edges move, so its depth changes by that edge's shift.", "At a charge of 0, it has 6 O at 1.98 Å, where In had 6 O at 2.17 Å. At a charge of +1 the defect has the localised hole. 71% of its orbital is on one O. The O's 3 bonds to Al, of 1.88 Å, lengthen by 0.09 Å.", "These energies put the crystal 32 meV per atom above its competing phases of other formulas, so it is taken as level with them, which narrows the chemical potentials' range or fixes them.", "The following capture's numbers are only for information, and aren't settled, since the energy of one of its two charges isn't. At a charge of +1 the defect can capture an electron from the conduction-band bottom, which frees 3.38 eV. The atoms then move, by 1.9 amu^½ Å in mass-weighted distance, and give 1.07 eV to phonons, so the emission peaks at 2.31 eV. Of that relaxation, 0.27 eV is the correction for the cell's size, mostly for the ions' polarisation beyond it. The motion and its forces are only those within the cell. By the forces that set off that motion, the phonons' mean energy is 68 meV, and so the Huang–Rhys factor is 16. That makes the band 0.64 eV wide at half its height in the cold, and 0.68 eV at 300 K. The two states' parabolas cross 1.2 eV up, which is the classical barrier to capture without light. Any error in HSE06's gap passes into these energies.", "A hole traps itself beside it by 0.68 eV, and in the perfect crystal by 0.68 eV, so the defect hardly binds it, and the energy and levels at a charge of +1 aren't counted.", "These numbers aren't settled, and are only for information. With the Fermi level at the valence-band top, the formation energy came out at 0.78 eV at a charge of +2 and −0.30 eV at +1. A localised carrier's energy is from an orbital of the distorted cell without it, and moves with its band edge from r²SCAN to HSE06. Counted from the valence-band top, the runs put the level (+1/0) at 0.68 eV.", "The remaining notes are on the crystal's structure and ground state.", "An estimate puts this formula's other structure higher. It rests on a stored DFT result in our DFT code's r²SCAN+rVV10, shifted by a fit to the scale of our DFT code's r²SCAN. Only the shift depends on a structure that a learned potential relaxed."]}, "run_times": {"this_property": ["Our DFT code, r²SCAN single point (10 atoms, 98 k-points): 3 s on 4 vCPUs (AMD EPYC 9R45).", "Our DFT code, HSE06 single point with band energies (10 atoms, 72 k-points, bands at 1 k-point): 7 s on 16 vCPUs (AMD EPYC).", "Our DFT code, r²SCAN single point with band energies (10 atoms, 243 k-points, bands at 4 k-points): 6 s on 4 vCPUs (AMD EPYC 7R13).", "Our DFT code, r²SCAN DFPT Γ-point phonons, permittivity and Born charges with their ground state (10 atoms, 98 k-points, further k-points of its own for the field's response): 20 s on 4 vCPUs (AMD EPYC 9R45).", "pydefect, finite-size charge corrections, 17 runs: 2 to 7 s each on 4 vCPUs, summing to 45 s.", "Its runs, timed or not, include those on the perfect crystal, and any on an element, but not those behind its hull of competing phases."]}}